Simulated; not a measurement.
{"formula": "SrPd4Sn2", "space_group": "P4_2/mnm", "property": "Bader charges", "method": {"name": "r²SCAN, with Bader's analysis of the density", "program": "our DFT code", "known_error": "In our tests on over 100 crystals, our DFT code's and VASP's mean charges of an element differed by 0.01 e in the median, and by about 0.3 e at most, in perchlorates, where our DFT code's match a calculation with all the electrons."}, "notes": ["A Bader charge is not an oxidation state: in a salt it's usually smaller, and in an alloy it also counts how the atoms share the space.", "Our own script averages the atoms' charges, and gives any maximum of the density on a bond between two like atoms of a non-metal or metalloid to those atoms.", "Electrons between the atoms, as in an electride, count as an atom's unless the density has a maximum there.", "The values leave out spin–orbit coupling."], "caution": "The crystal's structure or ground state is in some doubt; see the notes after the results.", "values": {"mean_charges_e": {"Sr": 1.38, "Pd": -0.5, "Sn": 0.31}, "mean_basin_volumes_Å3": {"Sr": 18.5, "Pd": 20.1, "Sn": 20.9}}, "structure": {"cell": {"a": 8.27, "c": 4.121}, "sites": [["Sr", "2a", 0, 0, 0], ["Pd", "8i", 0.1593, 0.5803, 0], ["Sn", "4f", 0.2758, 0.2758, 0]], "relaxed_in": "r²SCAN", "starting_structure": "a calculated one from the Alexandria database"}, "ground_state": {"method": "r²SCAN", "program": "our DFT code", "energy_above_hull_meV_per_atom": 73, "magnetic_order": "none"}, "notes_on_the_results": {"notes": ["The remaining notes are on the crystal's structure and ground state.", "The crystal lies 73 meV per atom above another structure of this formula, one built by analogy with a form of SrNi₄Sn₂, in space group I4/mcm."]}, "run_times": {"this_property": ["Our DFT code, r²SCAN single point with Bader charges (14 atoms, 300 k-points): 55 s on 4 vCPUs (Intel Xeon)."]}}